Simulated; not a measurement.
{"formula": "MgCrF6", "space_group": "P312", "property": "relaxed structure and formation energy", "method": {"name": "r²SCAN+U (U = 1 eV on Cr)", "program": "dft", "known_error": "On oxides and halides with a U in our tests, it missed measured formation enthalpies by 0.03 eV per atom and volumes by 1% on average. Its competing phases and elements may have used any of our builds. Put on one zero, their energies agreed within 0.13 meV per atom in nine of ten, but about one magnetic run in fifty ended in another state."}, "notes": ["A learned potential took the relaxation's first steps, and DFT finished it. No distortion of lower symmetry was looked for, except any that an order of spins or orbitals brings, so the crystal may be unstable against one.", "The hull is built from a list of measured and predicted phases of these elements, in the same method. Most of those were relaxed by a learned potential and then loosely by DFT, which in a few left the potential's cell as it was.", "The energies of the metals with a U, and of O₂, F₂ and Cl₂, each have a shift that is fitted to measured formation enthalpies.", "In our tests on fluorides of Cr and Co, the method favoured the metal's higher valence by about 0.2 eV per metal atom, which bears on the energy above the hull.", "The formation energy is relative to hcp Mg, Cr's fitted energy and F₂'s fitted energy.", "Its gap is called direct or indirect in the zone of the magnetic cell, which is twice as large as the crystal's primitive cell and folds its bands.", "In our tests on five chlorides and bromides, the gap in r²SCAN with a U was up to 1.5 eV too narrow. We have tested no fluoride, whose gap may be several eV too narrow.", "r²SCAN+U can choose the wrong magnetic order, or give one to a crystal that really has none."], "caution": "Some of these results are doubtful; see the notes after them.", "structure": {"cell": {"a": 4.783, "c": 4.504}, "sites": [["Mg", "1a", 0, 0, 0], ["Cr", "1d", "1/3", "2/3", 0.5], ["F", "6l", 0.0294, 0.352, 0.2614]], "relaxed_in": "r²SCAN+U (U = 1 eV on Cr)", "before_relaxation": {"source": "a calculated one from the Alexandria database", "space_group": "P312", "cell": {"a": 4.882, "c": 4.589}, "sites": [["Mg", "1a", 0, 0, 0], ["Cr", "1d", "1/3", "2/3", 0.5], ["F", "6l", 0.032, 0.3518, 0.2604]]}}, "values": {"formation_energy_eV_per_atom": -3.093, "energy_above_hull_meV_per_atom": 21, "band_gap_eV": 1.06, "gap_is_direct": false, "least_direct_gap_eV": 1.17, "density_g_per_cm3": 3.54, "volume_Å3_per_atom": 11.15, "magnetic_order": "antiferromagnetic", "kind_of_order_is_decided_in_this_method": false, "net_moment_μB_per_formula_unit": 0.0, "dimensions_of_bonding": 3, "is_polar": false, "nearest_neighbours_Å": {"Cr–F": 1.83, "Mg–F": 2.0}, "neighbours": {"Mg": "6 F at 2.00 Å [MgF₆ octahedron, angles 86 to 96°]", "Cr": "6 F at 1.83 Å [CrF₆ octahedron]", "F": "1 Cr at 1.83 Å and 1 Mg at 2.00 Å"}, "shortest_distances_of_other_pairs_Å": {"Mg–Cr": 3.56}, "lowest_mixture_of_other_formulas": [{"formula": "CrF4", "space_group": "C2/c", "share_of_atoms": 0.625, "formation_energy_eV_per_atom": -2.607, "structure_is_from": "the Materials Project"}, {"formula": "MgF2", "space_group": "P4_2/mnm", "share_of_atoms": 0.375, "formation_energy_eV_per_atom": -3.849, "structure_is_from": "the Materials Project"}], "energy_above_that_mixture_meV_per_atom": -20}, "measured": ["Measured on MgCrF6 (R-3): volume 12.29 Å³/atom (diffraction)."], "notes_on_the_results": {"notes": ["The lowest orders that were compared lie within 1 meV per magnetic atom of each other, so in this method the crystal would order only below about 10 K, if at all, unless other pairs of spins couple more strongly.", "Through its 6 F, Mg shares corners with 6 Cr. Through its 6 F, Cr shares corners with 6 Mg.", "The crystal lies 21 meV per atom above another structure of this formula, a measured one (COD 1525281) in space group R-3. That structure has a formation energy of −3.114 eV per atom and 12.0 Å³ per atom, and is listed with 8 atoms in its primitive cell. On its own mesh of k-points, that structure's gap is 1.0 eV in r²SCAN+U (a full calculation may find another magnetic order, and a gap that differs by about 1 eV).", "The magnetic order is undecided, since the lowest states are too close to rank with confidence.", "The gap depends on the order: in r²SCAN+U and on the same k-points, another state, with a net moment of 2.0 μB per formula unit, has a gap that is 0.18 eV narrower.", "Occupations of the d shells' natural orbitals, out of 1 for each spin, with U = 1 eV on Cr: Cr, majority 0.97 × 2, 0.32 × 2, 0.28 and minority 0.28 × 2, 0.19, 0.14 × 2.", "The electrons with a U may settle in several states, and this is the lowest that a search found in this cell."]}, "run_times": {"relaxation_and_ground_state": ["The learned potential PET-OMat, first guess at the structure, which DFT may not use (8 atoms): 9 s on 4 vCPUs (Intel Xeon).", "r²SCAN+U single point, 9 runs (spin-polarised): from 10 s (8 atoms, 288 k-points, light settings) to 26 s (8 atoms, 8×8×8 k-mesh) on 4 vCPUs, summing to 2.1 min.", "r²SCAN+U single point, 5 runs (spin-polarised): from 7 s (16 atoms, 144 k-points, light settings) to 22 s (32 atoms, 96 k-points, light settings) on 16 vCPUs (AMD EPYC), summing to 67 s.", "r²SCAN+U search for the lowest filling of the orbitals, 2 runs (spin-polarised, light settings): 8 s (16 atoms, 18 k-points) and 36 s (8 atoms, 36 k-points) on 4 vCPUs.", "r²SCAN+U relaxation (8 atoms, 252 k-points, spin-polarised, 6 steps): 8 s on 16 vCPUs (AMD EPYC).", "r²SCAN+U single point (8 atoms, 252 k-points, light settings): 7 s on 4 vCPUs (AMD EPYC).", "r²SCAN+U single point with band energies, 2 runs (16 atoms, 256 k-points, spin-polarised): 11 s (bands at 48 k-points) and 17 s (bands at 68 k-points) on 16 vCPUs (AMD EPYC).", "Together these used 40 vCPU-minutes."]}}